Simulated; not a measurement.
{"material": "amorphous Si₆₇Al₂₁Zr₁₂ oxynitride with 64% N", "family": "silicate glasses and oxynitrides", "design": {"base": "Si", "second": "Zr", "second_percent": 12, "third": "Al", "third_percent": 21, "fourth": null, "fourth_percent": 0, "nitrogen": 64}, "nominal_atomic_percent": {"Al": 8.62, "N": 37.72, "O": 21.22, "Si": 27.51, "Zr": 4.93}, "method": "One cell of this glass, which learned potentials quenched from the melt and DFT then relaxed. One cell's values scatter about the glass's. Springs kept the hot anions from pairing. So fast a quench leaves more disorder than a real glass has, and the composition may really crystallise or unmix. VASP then calculated the cells in r²SCAN+rVV10 at one k-point, without spin. A cell counts as relaxed if no force is over 0.15 eV/Å. A learned potential proposes how the ions follow a strain or a field, and directions in which it slides are pinned. That can leave one cell's modulus a fifth too high. The moduli are Voigt's averages, an upper bound. Neighbours are counted within 1.32 times the cation's usual distance to its three nearest anions, and their means are over the cations. The mean bond length averages each kind of bond's median. The formation energy is from the elements' crystals and molecules, whose runs had their own cutoff and k-meshes, with no correction. The electrons' responses are plain r²SCAN's. The spectrum is of independent electrons on a finer mesh, with the empty bands raised by HSE06's shift. Tauc's line is fitted where α is 30,000 to 200,000 per cm, and no gap is given where it ends well below the cells' lowest transitions. The index is at 633 nm, from ε∞ in a finite field, with that spectrum's dispersion.", "check_against_measurements": {"summary": "Against measurements on dense films and bulk glasses of oxides and oxynitrides, this method's mean error, and its root-mean-square error in a change, were: density 1% low and 5% (45 cases); Young's modulus 18% low and 21% (29 cases); index 1% high and 3% (34 cases); dielectric constant κ 3% low and 37% (76 cases); Tauc gap 13% low and 23% (31 cases, and 1 with no value). Over amorphous materials of all sorts, they were 1% high and 2% for 50 bond lengths, and 1% high and 13% for 53 coordination numbers. No formation energy or thermal conductivity was compared.", "properties": {"density": {"bar": "met", "least_change_taken_as_resolved": "12%"}, "Young's modulus": {"bar": "missed, with an error in a change of 21% (23% among films), against a bar of 11% and 64% for predicting no change", "least_change_taken_as_resolved": "26%"}, "refractive index": {"bar": "missed, with an error in a change of 4.1% among films, against a bar of 3.5% and 19% for predicting no change", "least_change_taken_as_resolved": "7%"}, "dielectric constant κ": {"bar": "missed, with an error in a change of 37% (45% among films), against a bar of 15% and 90% for predicting no change", "least_change_taken_as_resolved": "45%"}, "Tauc gap": {"bar": "missed, with an error in a change of 23%, against a bar of 9% and 39% for predicting no change", "least_change_taken_as_resolved": "26%"}, "mean bond length": {"bar": "missed, with an error in a change of 2.7% among films, against a bar of 2% and 22% for predicting no change", "least_change_taken_as_resolved": "4%"}, "mean coordination number": {"bar": "missed, with an error in a change of 13% (15% among films), against a bar of 10% and 69% for predicting no change", "least_change_taken_as_resolved": "17%"}}}, "atoms_in_the_cell": {"Al": 8, "N": 38, "O": 21, "Si": 28, "Zr": 5}, "density_g_per_cm3": 3.384, "youngs_modulus_gpa": 202.995, "mean_coordination": 4.317, "mean_bond_length_angstrom": 1.824, "formation_energy_ev_per_atom": -1.814, "static_dielectric_constant": 9.926, "refractive_index": 2.016, "tauc_gap_ev": 3.755, "bulk_modulus_gpa": 134.172, "shear_modulus_gpa": 81.339, "electronic_dielectric_constant": 3.928, "hse06_gap_between_levels_at_gamma_ev": 3.003, "failures": [], "structure_from_the_learned_potential": {"cubic_cell_side_angstrom": 10.463, "positions_angstrom": {"Al": [[5.887, 6.754, 3.393], [3.651, 4.636, 2.563], [9.744, 6.22, 3.04], [8.186, 9.014, 7.706], [0.791, 7.346, 5.132], [5.415, 3.247, 7.432], [9.791, 5.268, 10.299], [6.253, 9.558, 2.329]], "N": [[8.308, 7.157, 7.589], [9.17, 7.285, 4.722], [2.101, 9.09, 7.358], [9.816, 9.82, 7.517], [6.008, 7.027, 5.198], [2.333, 8.758, 2.695], [7.395, 2.233, 9.995], [7.881, 10.214, 9.055], [4.114, 6.461, 2.716], [9.058, 9.153, 1.219], [2.631, 10.029, 0.148], [3.063, 3.872, 4.203], [0.294, 6.022, 6.428], [0.968, 5.441, 9.346], [2.642, 7.566, 5.065], [0.327, 9.263, 5.089], [7.441, 9.38, 6.002], [5.37, 4.247, 5.831], [2.295, 4.701, 1.294], [6.816, 7.802, 2.096], [4.074, 3.837, 8.535], [9.354, 4.469, 3.62], [8.412, 4.793, 9.128], [0.502, 10.411, 2.552], [1.539, 3.678, 7.184], [1.118, 6.251, 3.558], [2.973, 6.263, 7.442], [8.295, 10.097, 3.678], [9.363, 6.463, 1.243], [2.514, 1.346, 8.602], [4.625, 8.799, 6.796], [8.97, 1.634, 2.009], [5.448, 9.68, 4.16], [5.913, 5.853, 7.945], [0.203, 0.205, 10.012], [5.095, 1.728, 4.522], [9.565, 2.169, 8.312], [6.564, 0.511, 1.135]], "O": [[4.726, 8.98, 1.55], [3.757, 0.64, 2.454], [4.998, 3.616, 2.134], [7.643, 3.489, 1.784], [7.962, 5.135, 5.952], [1.823, 7.33, 0.54], [7.699, 2.598, 4.717], [10.162, 3.82, 0.91], [9.919, 3.33, 5.806], [4.801, 8.435, 9.496], [6.131, 5.403, 0.629], [2.642, 0.151, 4.644], [0.841, 1.167, 6.388], [1.83, 2.133, 0.611], [6.723, 5.252, 3.265], [7.089, 2.879, 7.519], [3.894, 2.342, 6.554], [3.76, 6.02, 9.946], [0.711, 3.014, 2.872], [7.376, 7.329, 10.016], [5.335, 0.752, 8.868]], "Si": [[1.399, 5.429, 7.675], [4.326, 3.155, 5.079], [3.338, 9.772, 1.631], [0.8, 9.966, 6.703], [1.448, 9.834, 3.791], [6.664, 0.657, 9.784], [2.714, 7.193, 3.411], [8.567, 3.873, 4.998], [6.13, 5.668, 6.174], [6.324, 4.481, 1.915], [5.806, 8.656, 5.62], [7.525, 1.913, 1.171], [9.453, 3.234, 2.369], [2.178, 5.863, 0.048], [1.303, 3.392, 1.361], [3.139, 7.919, 6.621], [9.31, 10.46, 2.315], [8.895, 9.016, 4.867], [4.208, 5.515, 8.41], [9.074, 6.442, 6.278], [8.14, 3.109, 8.755], [1.736, 0.912, 10.018], [4.15, 0.424, 4.026], [0.204, 2.503, 7.062], [2.912, 2.779, 7.861], [7.469, 6.192, 8.754], [9.477, 0.414, 8.832], [8.195, 7.695, 1.064]], "Zr": [[6.945, 0.779, 4.911], [0.701, 8.988, 0.855], [5.24, 7.262, 0.511], [3.818, 9.891, 8.562], [1.155, 4.338, 4.617]]}}, "structure_relaxed_by_dft": {"cubic_cell_side_angstrom": 10.452, "positions_angstrom": {"Al": [[5.879, 6.749, 3.387], [3.653, 4.617, 2.556], [9.728, 6.216, 3.036], [8.171, 9.006, 7.691], [0.79, 7.336, 5.122], [5.404, 3.235, 7.424], [9.78, 5.254, 10.283], [6.258, 9.555, 2.342]], "N": [[8.304, 7.152, 7.586], [9.162, 7.278, 4.726], [2.102, 9.086, 7.339], [9.803, 9.806, 7.499], [6.008, 7.018, 5.19], [2.342, 8.758, 2.692], [7.384, 2.232, 9.982], [7.858, 10.211, 9.022], [4.115, 6.451, 2.699], [9.054, 9.141, 1.228], [2.63, 10.022, 0.142], [3.053, 3.88, 4.204], [0.296, 6.005, 6.418], [0.97, 5.427, 9.338], [2.645, 7.543, 5.056], [0.327, 9.249, 5.078], [7.436, 9.358, 5.985], [5.371, 4.241, 5.825], [2.293, 4.689, 1.298], [6.815, 7.793, 2.104], [4.071, 3.833, 8.534], [9.345, 4.465, 3.617], [8.407, 4.782, 9.106], [0.496, 10.395, 2.564], [1.539, 3.677, 7.17], [1.112, 6.255, 3.544], [2.973, 6.26, 7.441], [8.282, 10.089, 3.682], [9.347, 6.44, 1.237], [2.487, 1.35, 8.588], [4.628, 8.794, 6.79], [8.955, 1.635, 2.016], [5.441, 9.663, 4.153], [5.907, 5.85, 7.942], [0.193, 0.189, 10.003], [5.092, 1.732, 4.512], [9.558, 2.162, 8.297], [6.554, 0.512, 1.132]], "O": [[4.727, 8.969, 1.553], [3.749, 0.651, 2.447], [5.003, 3.598, 2.134], [7.644, 3.493, 1.775], [7.961, 5.123, 5.95], [1.813, 7.32, 0.558], [7.687, 2.594, 4.694], [10.151, 3.813, 0.913], [9.908, 3.326, 5.797], [4.797, 8.431, 9.48], [6.125, 5.391, 0.612], [2.652, 0.153, 4.645], [0.837, 1.162, 6.365], [1.813, 2.121, 0.615], [6.718, 5.249, 3.256], [7.08, 2.857, 7.496], [3.89, 2.344, 6.55], [3.753, 6.021, 9.948], [0.713, 3.0, 2.882], [7.371, 7.322, 10.015], [5.32, 0.775, 8.843]], "Si": [[1.405, 5.425, 7.67], [4.324, 3.156, 5.073], [3.341, 9.769, 1.623], [0.799, 9.952, 6.687], [1.452, 9.83, 3.795], [6.647, 0.659, 9.772], [2.712, 7.189, 3.398], [8.555, 3.869, 4.992], [6.115, 5.667, 6.174], [6.322, 4.474, 1.906], [5.803, 8.646, 5.612], [7.519, 1.91, 1.165], [9.432, 3.232, 2.368], [2.17, 5.854, 0.058], [1.3, 3.382, 1.367], [3.14, 7.908, 6.61], [9.294, 0.0, 2.327], [8.88, 9.009, 4.865], [4.207, 5.509, 8.411], [9.065, 6.435, 6.277], [8.133, 3.099, 8.735], [1.721, 0.907, 10.004], [4.154, 0.428, 4.018], [0.217, 2.498, 7.052], [2.909, 2.778, 7.859], [7.463, 6.186, 8.746], [9.463, 0.408, 8.82], [8.192, 7.686, 1.071]], "Zr": [[6.933, 0.795, 4.939], [0.702, 8.982, 0.876], [5.234, 7.255, 0.512], [3.809, 9.892, 8.547], [1.141, 4.334, 4.607]]}}, "run_times": ["melt and quench on the learned potential PET-MAD-S 1.6 (with VASP's single points, to correct its pressure), 6 runs (100 to 102 atoms): 4,531 to 6,334 s each on 4 vCPUs (AMD EPYC, Intel Xeon).", "r²SCAN+rVV10 relaxation in VASP, 6 runs (100 to 102 atoms): 174 to 436 s each on 16 vCPUs (AMD EPYC, Intel Xeon).", "r²SCAN response to a field in VASP, 4 runs (100 to 102 atoms): 1,120 to 1,624 s each on 16 vCPUs (AMD EPYC).", "r²SCAN+rVV10 force constants in VASP, 4 runs (100 to 102 atoms): 432 to 769 s each on 16 vCPUs (AMD EPYC, Intel Xeon).", "r²SCAN+rVV10 elastic constants in VASP, 6 runs (100 to 102 atoms): 630 to 1,238 s each on 16 vCPUs (AMD EPYC).", "HSE06 levels in VASP, 4 runs (100 to 102 atoms): 115 to 251 s each on 16 vCPUs (AMD EPYC, Intel Xeon).", "r²SCAN optical spectrum in VASP, 4 runs (100 to 102 atoms): 412 to 725 s each on 16 vCPUs (AMD EPYC, Intel Xeon)."]}